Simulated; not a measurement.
{"formula": "NbPd3Zn2", "space_group": "P4/mmm", "property": "surface energy and work function", "of": {"face": "(1 0 3)", "termination": "NbPd3Zn2, with NbPd3Zn2 at 2.23 Å beneath it as cut"}, "method": {"name": "r²SCAN on a slab", "program": "dft", "known_error": "In our r²SCAN tests, work functions were 0.2 eV too low on average and up to 0.7 (37 faces of 16 crystals), and five elements' mean surface energies within 21% of measurement; compounds' are untested."}, "notes": ["The surface stress is rough: in our test on one face of a metal, it went from 0.8 to 1.9 N/m with the mesh and the thickness.", "The slab is bare and stoichiometric. A learned potential (PET-OMat) chose its cut and starting positions, from which r²SCAN relaxed it. A reconstruction may have been missed, and no other thickness was tried."], "values": {"surface_energy_J_per_m2": 1.65, "work_function_eV": 4.66, "tensile_surface_stress_averaged_over_directions_N_per_m": 2.3, "outer_atoms_move_out_from_slab_middle_A": {"Pd": {"least": -0.11, "greatest": 0.03}, "Zn": {"least": 0.11, "greatest": 0.29}, "Nb": -0.34}}, "structure": {"cell": {"a": 2.862, "c": 10.723}, "sites": [["Nb", "1a", 0, 0, 0], ["Pd", "1d", 0.5, 0.5, 0.5], ["Pd", "2h", 0.5, 0.5, 0.1861], ["Zn", "2g", 0, 0, 0.3429]], "relaxed_in": "r²SCAN", "starting_structure": "a calculated one from the Alexandria database", "slab": {"atoms": 30, "thickness_A": 11.2, "surface_cell": {"a": 2.86, "b": 13.74, "gamma": 90.0}}}, "ground_state": {"method": "r²SCAN", "program": "dft", "energy_above_hull_meV_per_atom": 6, "magnetic_order": "none"}, "notes_on_the_results": {"notes": ["The cut breaks 20.4 Pd–Zn (2.63 Å), 10.2 Nb–Pd (2.84 Å), 7.6 Pd–Pd (2.86 Å), 5.1 Zn–Zn (2.86 Å) and 2.5 Nb–Nb (2.86 Å) bonds per nm², for the two new faces together."]}, "run_times": {"this_property": ["The learned potential PET-OMat, first guess at the structure, which DFT may not use (6 atoms): 11 s on 4 vCPUs (AMD EPYC).", "The learned potential PET-OMat, screening and relaxations of candidate slabs, 3 runs (at most 112 atoms): from 15 s (1 face) to 3.5 min (14 faces) on 16 vCPUs, summing to 4.7 min.", "r²SCAN relaxation in a fixed cell, 6 runs (cell with vacuum): from 14 s (12 atoms, 91 k-points, 4 steps) to 5.1 min (60 atoms, 26 k-points, 7 steps) on 16 vCPUs (Intel Xeon), summing to 9.9 min.", "r²SCAN relaxation in a fixed cell (6 atoms, 169 k-points, cell with vacuum, 4 steps): 25 s on 4 vCPUs (Intel Xeon).", "r²SCAN single point, 6 runs: from 25 s (12 atoms, 1,311 k-points) to 79 s (60 atoms, 57 k-points, cell with vacuum) on 16 vCPUs, summing to 5.9 min.", "r²SCAN single point, 6 runs: from 27 s (6 atoms, 2,527 k-points) to 95 s (12 atoms, 190 k-points, cell with vacuum) on 4 vCPUs (Intel Xeon), summing to 5.5 min.", "Together these used 5.9 vCPU-hours.", "These runs were for 7 cuts of its faces together."]}}